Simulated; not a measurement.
{"material": "Pt₃Pb on β-Ga₂O₃(100)", "family": "contacts to zinc oxide and gallium oxide", "design": {"semiconductor": "beta-Ga2O3", "face": "(100)", "contact": "Pt3Pb"}, "name": "Pt₃Pb on β-Ga₂O₃(100)", "semiconductor": "beta-Ga2O3", "semiconductor_face": "(100)", "contact": "Pt3Pb", "contact_structure": "relaxed from COD 1523554", "contact_space_group": "Pm-3m", "spin": "none, so any magnetic order is left out", "terminating_element": null, "segregated_element": null, "method": "Periodic cells of alternating semiconductor and contact, each with two interfaces and its own orientation of the contact, which takes the strain. The learned potential PET-MAD chose each cell's endings and arrangement. The DFT code then relaxed all but the semiconductor's middle in r²SCAN (PAW, 480 eV). A barrier joins r²SCAN's Fermi level to the bulk's HSE06 band edges through the electrostatic potential in that middle. It and the interface energy are means of the cell's two interfaces. The interface energy is against the bulk semiconductor and the strained contact, whose strain energy is the learned potential's, at the chemical potentials given, which are in the middle of any range that is left free, and against the pure element for any added atoms. That with no reservoir has each cell at the potentials that favour it least, of those that the two crystals allow. A relaxation has settled once its forces are under 0.12 eV/Å and the next step promises under 0.03 eV, or once they are under 0.35 eV/Å and two steps have gained under 0.03 eV.", "check_against_measurements": {"summary": "This method failed its comparison with measurements on such contacts. Against published electron barriers of 28 contacts on ZnO and β-Ga₂O₃, it was 0.57 eV off (root mean square), and 0.28 eV too low on average. The difference between two contacts was 0.75 eV off, which is worse than the 0.25 eV of predicting none, as it makes barriers vary with the metal far more than measured ones do. Compounds and interface energies are unchecked. That comparison came before the search was made to favour stoichiometric faces, and a rerun of most of its cases was still worse than predicting none. The calculated gaps of ZnO and β-Ga₂O₃ are only 2.50 and 4.19 eV, against a measured 3.35 (as quoted in Allen's thesis, University of Canterbury, 2008) and 4.88 (as quoted by Mock et al., Physical Review B 96, 245205, 2017), so hole barriers are probably too low. So these values are this method's, and aren't known to be a real contact's.", "properties": {}}, "notes": ["every interface is clean and at 0 K; the search lets the outer 3 to 4 Å of each crystal mix, which for a reactive metal can take up most or all of the contact, as that may be only 11 Å thick", "the search is short and can miss the lowest arrangement, and the barriers have no image lowering or band bending", "the k-mesh is shifted to leave out the zone's centre, so states at a band's very edge aren't sampled; a negative barrier means that the Fermi level lies in the band, and its size is rough", "in choosing the cells, any more or less O than a stoichiometric face has was priced at whichever end of the semiconductor's range of chemical potentials favours it least"], "caution": "Some of these results are doubtful; see the notes after them.", "electron_barrier_eV": 0.66, "hole_barrier_eV": 3.52, "hse06_band_gap_eV": 4.19, "interface_energy_J_per_m2": 1.09, "interface_energy_with_no_reservoir_J_per_m2": 1.22, "values_are": "means over the cells", "cells_without_a_result": 0, "barrier_standard_error_eV": 0.19, "barrier_standard_error_is": "from the 0.27 eV by which such a contact's cells usually scatter", "chemical_potentials_against_the_elements_eV": {"Ga": -2.61, "O": -1.74, "Pt": -0.08, "Pb": -0.24}, "cells": [{"contact_face": "(110)", "contact_strains_percent": [0.3, -1.0], "area_angstrom2": 70.6, "formula": "Ga64O96Pb18Pt36", "electron_barrier_eV": 0.68, "hole_barrier_eV": 3.5, "interface_energy_J_per_m2": 1.04, "rough_electron_barriers_at_the_semiconductors_upper_and_lower_faces_from_the_field_in_its_middle_eV": [0.59, 0.77], "k_mesh": [6, 2, 1], "largest_force_eV_per_angstrom": 0.115, "relaxation_settled": true, "thickest_mixed_layer_angstrom": 0.0, "contact_atoms": 54, "contact_atoms_over_3.6_angstrom_from_the_semiconductors": 51, "structure_from_the_learned_potential": {"lattice_angstrom": [[0.0, 5.808, 0.0], [-12.153, 0.0, 0.0], [2.321, -1.618, 40.555]], "species": ["Pb", "Pt", "Pt", "Pt", "Pb", "Pb", "Pt", "Pt", "Pt", "Pt", "Pt", "Pt", "Pt", "Pb", "Pb", "Pb", "Pb", "Pb", "O", "O", "O", "O", "O", "O", "O", "O", "Ga", "Ga", "Ga", "Ga", "Ga", "Ga", "Ga", "Ga", "O", "O", "O", "O", "O", "O", "O", "O", "Ga", "Ga", "Ga", "Ga", "Ga", "Ga", "Ga", "Ga", "O", "O", "O", "O", "O", "O", "O", "O", "O", "O", "O", "O", "O", "O", "O", "O", "Ga", "Ga", "Ga", "Ga", "Ga", "Ga", "Ga", "Ga", "O", "O", "O", "O", "O", "O", "O", "O", "Ga", "Ga", "Ga", "Ga", "Ga", "Ga", "Ga", "Ga", "O", "O", "O", "O", "O", "O", "O", "O", "O", "O", "O", "O", "O", "O", "O", "O", "Ga", "Ga", "Ga", "Ga", "Ga", "Ga", "Ga", "Ga", "O", "O", "O", "O", "O", "O", "O", "O", "Ga", "Ga", "Ga", "Ga", "Ga", "Ga", "Ga", "Ga", "O", "O", "O", "O", "O", "O", "O", "O", "O", "O", "O", "O", "O", "O", "O", "O", "Ga", "Ga", "Ga", "Ga", "Ga", "Ga", "Ga", "Ga", "O", "O", "O", "O", "O", "O", "O", "O", "Ga", "Ga", "Ga", "Ga", "Ga", "Ga", "Ga", "Ga", "O", "O", "O", "O", "O", "O", "O", "O", "Pb", "Pb", "Pb", "Pb", "Pt", "Pt", "Pt", "Pt", "Pt", "Pt", "Pt", "Pt", "Pb", "Pt", "Pt", "Pt", "Pb", "Pb", "Pt", "Pt", "Pt", "Pt", "Pt", "Pt", "Pb", "Pb", "Pb", "Pt", "Pt", "Pt", "Pt", "Pt", "Pt", "Pt", "Pt", "Pt"], "cartesian_positions_angstrom": [[-12.156, 2.956, -17.583], [-4.018, 0.056, -17.524], [-8.136, 0.055, -17.524], [-12.156, 0.053, -17.504], [-8.134, 2.958, -17.28], [-4.019, 2.957, -17.275], [-6.078, 1.446, -16.146], [-6.078, 4.473, -16.148], [-10.122, 1.396, -16.011], [-2.035, 4.519, -16.007], [-2.037, 1.397, -16.003], [-10.124, 4.518, -16.011], [-12.154, 2.961, -14.804], [-7.942, 0.052, -14.492], [-4.215, 0.05, -14.491], [-12.152, 0.057, -14.196], [-9.602, 2.956, -13.713], [-2.547, 2.96, -13.707], [-1.513, 1.676, -11.029], [-10.638, 1.676, -11.03], [-4.572, 1.677, -11.013], [-7.581, 1.675, -11.016], [-1.513, 4.214, -11.007], [-10.641, 4.213, -11.007], [-7.58, 4.213, -10.992], [-4.575, 4.212, -10.99], [-3.062, 2.943, -10.725], [-9.093, 2.943, -10.725], [-12.153, 2.941, -10.731], [-6.078, 2.941, -10.702], [-4.563, 0.046, -10.081], [-7.588, 0.046, -10.081], [-10.634, 0.046, -10.086], [-1.516, 0.046, -10.086], [-9.114, 0.06, -9.047], [-3.036, 0.06, -9.047], [-12.152, 0.061, -9.044], [-6.076, 0.061, -9.032], [-3.039, 2.912, -8.842], [-9.113, 2.912, -8.842], [-12.153, 2.912, -8.848], [-6.076, 2.912, -8.824], [-1.518, 2.946, -7.805], [-10.635, 2.946, -7.805], [-7.598, 2.947, -7.793], [-4.553, 2.947, -7.793], [-9.115, 5.769, -7.06], [-3.037, 5.769, -7.06], [0.0, 5.767, -7.059], [-6.076, 5.765, -7.057], [-10.633, 4.568, -6.986], [-1.518, 4.568, -6.987], [-7.598, 4.569, -6.978], [-4.553, 4.569, -6.978], [-10.635, 1.346, -6.887], [-1.517, 1.345, -6.887], [-4.554, 1.344, -6.882], [-7.597, 1.344, -6.882], [-3.035, 0.157, -5.061], [0.0, 0.157, -5.062], [-9.117, 0.157, -5.061], [-6.076, 0.157, -5.061], [-3.038, 2.77, -4.931], [0.0, 2.77, -4.931], [-9.115, 2.77, -4.931], [-6.076, 2.77, -4.931], [-1.519, 1.561, -4.864], [-10.634, 1.561, -4.864], [-7.596, 1.561, -4.864], [-4.557, 1.561, -4.864], [-3.038, 4.38, -4.054], [0.0, 4.38, -4.054], [-9.115, 4.38, -4.054], [-6.076, 4.38, -4.054], [-1.519, 4.423, -3.02], [-10.634, 4.423, -3.02], [-7.596, 4.423, -3.02], [-4.557, 4.423, -3.02], [-1.519, 1.426, -2.931], [-10.634, 1.426, -2.931], [-7.596, 1.426, -2.931], [-4.557, 1.426, -2.931], [0.0, 1.469, -1.897], [-9.115, 1.469, -1.897], [-6.076, 1.469, -1.897], [-3.038, 1.469, -1.897], [-1.519, 4.288, -1.087], [-10.634, 4.288, -1.087], [-7.596, 4.288, -1.087], [-4.557, 4.288, -1.087], [0.0, 3.079, -1.02], [-9.115, 3.079, -1.02], [-6.076, 3.079, -1.02], [-3.038, 3.079, -1.02], [0.0, 5.69, -0.913], [-9.115, 5.69, -0.913], [-6.076, 5.69, -0.913], [-3.038, 5.69, -0.913], [-1.519, 4.504, 0.913], [-10.634, 4.504, 0.913], [-7.596, 4.504, 0.913], [-4.557, 4.504, 0.913], [-1.519, 1.308, 1.02], [-10.634, 1.308, 1.02], [-7.596, 1.308, 1.02], [-4.557, 1.308, 1.02], [0.0, 0.099, 1.087], [-9.115, 0.099, 1.087], [-6.076, 0.099, 1.087], [-3.038, 0.099, 1.087], [-1.519, 2.918, 1.897], [-10.634, 2.918, 1.897], [-7.596, 2.918, 1.897], [-4.557, 2.918, 1.897], [0.0, 2.961, 2.931], [-9.115, 2.961, 2.931], [-6.076, 2.961, 2.931], [-3.038, 2.961, 2.931], [0.0, 5.772, 3.02], [-9.115, 5.772, 3.02], [-6.076, 5.772, 3.02], [-3.038, 5.772, 3.02], [-10.634, 0.006, 4.054], [-7.596, 0.006, 4.054], [-4.557, 0.006, 4.054], [-1.519, 0.006, 4.054], [0.0, 2.826, 4.864], [-9.115, 2.826, 4.864], [-6.076, 2.826, 4.864], [-3.038, 2.826, 4.864], [-10.634, 1.616, 4.931], [-7.596, 1.616, 4.931], [-4.557, 1.616, 4.931], [-1.519, 1.616, 4.931], [-10.634, 4.23, 5.063], [-7.595, 4.23, 5.061], [-4.556, 4.23, 5.06], [-1.518, 4.23, 5.063], [-6.074, 3.041, 6.884], [-3.039, 3.04, 6.886], [-9.114, 3.042, 6.885], [-12.153, 3.041, 6.887], [-6.073, 5.629, 6.981], [-3.041, 5.629, 6.985], [-9.114, 5.624, 6.986], [-0.002, 5.624, 6.991], [-7.592, 4.429, 7.057], [-1.524, 4.429, 7.058], [-4.558, 4.428, 7.058], [-10.634, 4.427, 7.06], [-6.068, 1.442, 7.804], [-3.041, 1.442, 7.808], [-9.105, 1.441, 7.797], [-12.156, 1.441, 7.803], [-7.588, 1.473, 8.84], [-4.556, 1.473, 8.853], [-1.521, 1.473, 8.845], [-10.628, 1.473, 8.834], [-7.586, 4.323, 9.037], [-1.53, 4.319, 9.039], [-4.56, 4.326, 9.043], [-10.632, 4.32, 9.047], [-0.009, 4.338, 10.073], [-9.103, 4.341, 10.077], [-6.074, 4.343, 10.089], [-3.044, 4.343, 10.09], [-7.578, 1.444, 10.726], [-1.543, 1.445, 10.729], [-4.557, 1.446, 10.745], [-10.602, 1.447, 10.707], [-0.017, 0.17, 10.99], [-9.089, 0.173, 10.988], [-6.07, 0.175, 11.014], [-3.046, 0.174, 11.01], [-0.017, 2.709, 11.018], [-9.09, 2.712, 11.016], [-6.074, 2.713, 11.039], [-3.047, 2.715, 11.038], [-11.304, 1.35, 13.528], [-1.83, 4.252, 13.953], [-5.77, 4.253, 13.996], [-9.64, 4.258, 14.186], [-1.746, 1.354, 14.61], [-5.765, 1.348, 14.609], [-3.751, 5.632, 15.664], [-3.755, 2.874, 15.661], [-11.858, 2.918, 15.749], [-11.857, 5.593, 15.749], [-7.756, 2.859, 15.754], [-7.757, 5.649, 15.758], [-9.81, 1.349, 16.961], [-1.794, 4.251, 17.15], [-5.732, 4.252, 17.164], [-9.821, 4.254, 17.158], [-1.736, 1.346, 17.347], [-5.758, 1.347, 17.342], [-7.844, 5.706, 18.663], [-7.845, 2.791, 18.664], [-11.817, 5.705, 18.652], [-11.817, 2.788, 18.651], [-3.761, 5.689, 18.707], [-3.762, 2.806, 18.709], [-9.836, 4.245, 20.167], [-1.706, 4.246, 20.092], [-5.802, 4.246, 20.105], [-9.836, 1.342, 20.08], [-1.736, 1.342, 20.22], [-5.781, 1.343, 20.23], [-7.787, 2.778, 21.592], [-7.789, 5.712, 21.589], [-11.885, 2.776, 21.592], [-11.885, 5.713, 21.59], [-3.752, 2.777, 21.592], [-3.754, 5.713, 21.59]]}, "structure_relaxed_in_r2scan": {"lattice_angstrom": [[0.0, 5.808, 0.0], [-12.153, 0.0, 0.0], [2.337, -1.614, 40.583]], "species": ["Pb", "Pt", "Pt", "Pt", "Pb", "Pb", "Pt", "Pt", "Pt", "Pt", "Pt", "Pt", "Pt", "Pb", "Pb", "Pb", "Pb", "Pb", "O", "O", "O", "O", "O", "O", "O", "O", "Ga", "Ga", "Ga", "Ga", "Ga", "Ga", "Ga", "Ga", "O", "O", "O", "O", "O", "O", "O", "O", "Ga", "Ga", "Ga", "Ga", "Ga", "Ga", "Ga", "Ga", "O", "O", "O", "O", "O", "O", "O", "O", "O", "O", "O", "O", "O", "O", "O", "O", "Ga", "Ga", "Ga", "Ga", "Ga", "Ga", "Ga", "Ga", "O", "O", "O", "O", "O", "O", "O", "O", "Ga", "Ga", "Ga", "Ga", "Ga", "Ga", "Ga", "Ga", "O", "O", "O", "O", "O", "O", "O", "O", "O", "O", "O", "O", "O", "O", "O", "O", "Ga", "Ga", "Ga", "Ga", "Ga", "Ga", "Ga", "Ga", "O", "O", "O", "O", "O", "O", "O", "O", "Ga", "Ga", "Ga", "Ga", "Ga", "Ga", "Ga", "Ga", "O", "O", "O", "O", "O", "O", "O", "O", "O", "O", "O", "O", "O", "O", "O", "O", "Ga", "Ga", "Ga", "Ga", "Ga", "Ga", "Ga", "Ga", "O", "O", "O", "O", "O", "O", "O", "O", "Ga", "Ga", "Ga", "Ga", "Ga", "Ga", "Ga", "Ga", "O", "O", "O", "O", "O", "O", "O", "O", "Pb", "Pb", "Pb", "Pb", "Pt", "Pt", "Pt", "Pt", "Pt", "Pt", "Pt", "Pt", "Pb", "Pt", "Pt", "Pt", "Pb", "Pb", "Pt", "Pt", "Pt", "Pt", "Pt", "Pt", "Pb", "Pb", "Pb", "Pt", "Pt", "Pt", "Pt", "Pt", "Pt", "Pt", "Pt", "Pt"], "cartesian_positions_angstrom": [[-12.166, 2.963, -17.593], [-4.002, 0.06, -17.561], [-8.174, 0.06, -17.557], [-12.171, 0.06, -17.568], [-8.19, 2.964, -17.253], [-3.978, 2.963, -17.242], [-6.088, 1.469, -16.205], [-6.087, 4.458, -16.206], [-10.144, 1.395, -16.02], [-2.023, 4.531, -16.001], [-2.023, 1.396, -15.999], [-10.144, 4.531, -16.021], [-12.156, 2.964, -14.83], [-7.921, 0.058, -14.56], [-4.237, 0.06, -14.576], [-12.15, 0.062, -14.109], [-9.597, 2.963, -13.767], [-2.553, 2.964, -13.748], [-1.507, 1.673, -10.968], [-10.642, 1.674, -10.969], [-4.576, 1.676, -10.964], [-7.575, 1.677, -10.965], [-1.506, 4.212, -10.944], [-10.642, 4.212, -10.946], [-7.574, 4.209, -10.943], [-4.577, 4.209, -10.942], [-3.052, 2.941, -10.757], [-9.098, 2.941, -10.756], [-12.151, 2.94, -10.723], [-6.075, 2.94, -10.697], [-4.563, 0.044, -10.064], [-7.587, 0.044, -10.064], [-10.636, 0.044, -10.061], [-1.513, 0.044, -10.06], [-9.111, 0.058, -9.01], [-3.039, 0.058, -9.01], [-12.151, 0.059, -8.996], [-6.076, 0.058, -8.994], [-3.04, 2.916, -8.84], [-9.111, 2.916, -8.84], [-12.151, 2.916, -8.822], [-6.075, 2.916, -8.803], [-1.523, 2.947, -7.813], [-10.627, 2.947, -7.812], [-7.602, 2.948, -7.8], [-4.548, 2.948, -7.8], [-9.114, 5.764, -7.058], [-3.036, 5.764, -7.058], [0.001, 5.759, -7.054], [-6.076, 5.759, -7.053], [-10.63, 4.559, -6.95], [-1.521, 4.559, -6.951], [-7.599, 4.561, -6.943], [-4.552, 4.561, -6.943], [-10.63, 1.346, -6.864], [-1.521, 1.346, -6.865], [-4.552, 1.344, -6.861], [-7.599, 1.344, -6.861], [-3.036, 0.165, -5.032], [0.0, 0.164, -5.036], [-9.116, 0.165, -5.032], [-6.076, 0.164, -5.034], [-3.038, 2.77, -4.931], [0.0, 2.77, -4.931], [-9.115, 2.77, -4.931], [-6.076, 2.77, -4.931], [-1.519, 1.561, -4.864], [-10.634, 1.561, -4.864], [-7.596, 1.561, -4.864], [-4.557, 1.561, -4.864], [-3.038, 4.38, -4.054], [0.0, 4.38, -4.054], [-9.115, 4.38, -4.054], [-6.076, 4.38, -4.054], [-1.519, 4.423, -3.02], [-10.634, 4.423, -3.02], [-7.596, 4.423, -3.02], [-4.557, 4.423, -3.02], [-1.519, 1.426, -2.931], [-10.634, 1.426, -2.931], [-7.596, 1.426, -2.931], [-4.557, 1.426, -2.931], [0.0, 1.469, -1.897], [-9.115, 1.469, -1.897], [-6.076, 1.469, -1.897], [-3.038, 1.469, -1.897], [-1.519, 4.288, -1.087], [-10.634, 4.288, -1.087], [-7.596, 4.288, -1.087], [-4.557, 4.288, -1.087], [0.0, 3.079, -1.02], [-9.115, 3.079, -1.02], [-6.076, 3.079, -1.02], [-3.038, 3.079, -1.02], [0.0, 5.69, -0.913], [-9.115, 5.69, -0.913], [-6.076, 5.69, -0.913], [-3.038, 5.69, -0.913], [-1.519, 4.504, 0.913], [-10.634, 4.504, 0.913], [-7.596, 4.504, 0.913], [-4.557, 4.504, 0.913], [-1.519, 1.308, 1.02], [-10.634, 1.308, 1.02], [-7.596, 1.308, 1.02], [-4.557, 1.308, 1.02], [0.0, 0.099, 1.087], [-9.115, 0.099, 1.087], [-6.076, 0.099, 1.087], [-3.038, 0.099, 1.087], [-1.519, 2.918, 1.897], [-10.634, 2.918, 1.897], [-7.596, 2.918, 1.897], [-4.557, 2.918, 1.897], [0.0, 2.961, 2.931], [-9.115, 2.961, 2.931], [-6.076, 2.961, 2.931], [-3.038, 2.961, 2.931], [0.0, 5.772, 3.02], [-9.115, 5.772, 3.02], [-6.076, 5.772, 3.02], [-3.038, 5.772, 3.02], [-10.634, 0.006, 4.054], [-7.596, 0.006, 4.054], [-4.557, 0.006, 4.054], [-1.519, 0.006, 4.054], [0.0, 2.826, 4.864], [-9.115, 2.826, 4.864], [-6.076, 2.826, 4.864], [-3.038, 2.826, 4.864], [-10.634, 1.616, 4.931], [-7.596, 1.616, 4.931], [-4.557, 1.616, 4.931], [-1.519, 1.616, 4.931], [-10.636, 4.223, 5.038], [-7.6, 4.223, 5.037], [-4.558, 4.222, 5.032], [-1.516, 4.223, 5.038], [-6.077, 3.042, 6.859], [-3.045, 3.042, 6.859], [-9.12, 3.039, 6.868], [-12.154, 3.039, 6.87], [-6.078, 5.633, 6.938], [-3.046, 5.634, 6.94], [-9.121, 5.632, 6.959], [-0.001, 5.633, 6.962], [-7.598, 4.433, 7.053], [-1.525, 4.434, 7.054], [-4.561, 4.431, 7.053], [-10.638, 4.429, 7.061], [-6.076, 1.438, 7.794], [-3.048, 1.438, 7.797], [-9.122, 1.439, 7.816], [-12.153, 1.439, 7.821], [-7.591, 1.47, 8.817], [-4.563, 1.47, 8.824], [-1.533, 1.469, 8.82], [-10.635, 1.47, 8.851], [-7.586, 4.325, 8.996], [-1.542, 4.324, 8.997], [-4.564, 4.328, 9.005], [-10.64, 4.325, 9.016], [-0.023, 4.337, 10.052], [-9.105, 4.34, 10.053], [-6.078, 4.34, 10.068], [-3.051, 4.34, 10.07], [-7.584, 1.443, 10.719], [-1.551, 1.442, 10.72], [-4.566, 1.443, 10.733], [-10.612, 1.444, 10.762], [-0.043, 0.168, 10.931], [-9.082, 0.169, 10.935], [-6.076, 0.177, 10.954], [-3.058, 0.178, 10.952], [-0.04, 2.71, 10.958], [-9.082, 2.715, 10.963], [-6.076, 2.707, 10.978], [-3.058, 2.705, 10.975], [-11.243, 1.354, 13.539], [-1.815, 4.258, 14.055], [-5.733, 4.256, 14.276], [-9.553, 4.255, 14.23], [-1.674, 1.356, 14.568], [-5.768, 1.352, 14.576], [-3.697, 5.697, 15.723], [-3.698, 2.819, 15.72], [-11.8, 2.917, 15.718], [-11.799, 5.597, 15.714], [-7.787, 2.794, 15.764], [-7.786, 5.718, 15.765], [-9.842, 1.352, 17.065], [-1.782, 4.256, 17.212], [-5.713, 4.254, 17.236], [-9.796, 4.256, 17.164], [-1.724, 1.352, 17.347], [-5.715, 1.351, 17.35], [-7.811, 5.705, 18.654], [-7.811, 2.802, 18.654], [-11.837, 5.696, 18.644], [-11.838, 2.813, 18.647], [-3.763, 5.704, 18.783], [-3.762, 2.804, 18.781], [-9.832, 4.253, 20.181], [-1.706, 4.254, 20.147], [-5.799, 4.253, 20.174], [-9.837, 1.349, 20.041], [-1.726, 1.349, 20.228], [-5.783, 1.35, 20.241], [-7.79, 2.767, 21.576], [-7.789, 5.74, 21.576], [-11.878, 2.766, 21.588], [-11.877, 5.74, 21.587], [-3.75, 2.766, 21.634], [-3.75, 5.741, 21.634]]}}, {"contact_face": "(100)", "contact_strains_percent": [5.0, 0.3], "area_angstrom2": 35.3, "formula": "Ga32O48Pb8Pt18", "electron_barrier_eV": 0.64, "hole_barrier_eV": 3.54, "interface_energy_J_per_m2": 1.14, "k_mesh": [6, 4, 1], "largest_force_eV_per_angstrom": 0.089, "relaxation_settled": true, "thickest_mixed_layer_angstrom": 0.0, "contact_atoms": 26, "contact_atoms_over_3.6_angstrom_from_the_semiconductors": 22, "structure_from_the_learned_potential": {"lattice_angstrom": [[0.0, 5.808, 0.0], [-6.077, 0.0, 0.0], [1.479, 1.138, 39.524]], "species": ["Pt", "Pt", "Pt", "Pt", "Pt", "Pb", "Pb", "O", "O", "O", "O", "Ga", "Ga", "Ga", "Ga", "O", "O", "O", "O", "Ga", "Ga", "Ga", "Ga", "O", "O", "O", "O", "O", "O", "O", "O", "Ga", "Ga", "Ga", "Ga", "O", "O", "O", "O", "Ga", "Ga", "Ga", "Ga", "O", "O", "O", "O", "O", "O", "O", "O", "Ga", "Ga", "Ga", "Ga", "O", "O", "O", "O", "Ga", "Ga", "Ga", "Ga", "O", "O", "O", "O", "O", "O", "O", "O", "Ga", "Ga", "Ga", "Ga", "O", "O", "O", "O", "Ga", "Ga", "Ga", "Ga", "O", "O", "O", "O", "Pb", "Pb", "Pt", "Pt", "Pt", "Pt", "Pt", "Pt", "Pb", "Pt", "Pb", "Pt", "Pt", "Pt", "Pt", "Pt", "Pb", "Pt", "Pb"], "cartesian_positions_angstrom": [[-4.629, 1.595, -15.77], [-4.63, 4.626, -15.77], [-1.384, 4.625, -15.77], [-1.386, 1.594, -15.77], [-3.006, 3.111, -14.219], [-6.042, 3.109, -13.788], [-3.009, 0.216, -13.726], [-1.516, 1.666, -11.028], [-4.558, 1.666, -11.03], [-1.515, 4.215, -10.997], [-4.561, 4.216, -11.0], [-3.039, 2.942, -10.776], [-0.0, 2.936, -10.701], [-1.518, 0.044, -10.07], [-4.555, 0.045, -10.072], [-3.037, 0.061, -9.032], [0.002, 0.062, -9.033], [-3.037, 2.912, -8.866], [-6.076, 2.907, -8.828], [-1.53, 2.944, -7.806], [-4.545, 2.944, -7.806], [0.001, 5.763, -7.055], [-3.038, 5.765, -7.054], [-1.521, 4.564, -6.981], [-4.554, 4.563, -6.981], [-1.522, 1.344, -6.883], [-4.552, 1.345, -6.883], [-3.038, 0.157, -5.057], [0.0, 0.156, -5.059], [-3.038, 2.77, -4.931], [0.0, 2.77, -4.931], [-1.519, 1.561, -4.864], [-4.557, 1.561, -4.864], [-3.038, 4.38, -4.054], [0.0, 4.38, -4.054], [-1.519, 4.423, -3.02], [-4.557, 4.423, -3.02], [-1.519, 1.426, -2.931], [-4.557, 1.426, -2.931], [0.0, 1.469, -1.897], [-3.038, 1.469, -1.897], [-1.519, 4.288, -1.087], [-4.557, 4.288, -1.087], [0.0, 3.079, -1.02], [-3.038, 3.079, -1.02], [0.0, 5.69, -0.913], [-3.038, 5.69, -0.913], [-1.519, 4.504, 0.913], [-4.557, 4.504, 0.913], [-1.519, 1.308, 1.02], [-4.557, 1.308, 1.02], [0.0, 0.099, 1.087], [-3.038, 0.099, 1.087], [-1.519, 2.918, 1.897], [-4.557, 2.918, 1.897], [0.0, 2.961, 2.931], [-3.038, 2.961, 2.931], [0.0, 5.772, 3.02], [-3.038, 5.772, 3.02], [-4.557, 0.006, 4.054], [-1.519, 0.006, 4.054], [0.0, 2.826, 4.864], [-3.038, 2.826, 4.864], [-4.557, 1.616, 4.931], [-1.519, 1.616, 4.931], [-4.558, 4.23, 5.059], [-1.519, 4.231, 5.061], [-6.073, 3.043, 6.883], [-3.041, 3.042, 6.883], [-3.042, 5.631, 6.982], [-6.074, 5.631, 6.982], [-4.559, 4.43, 7.055], [-1.521, 4.434, 7.056], [-3.049, 1.444, 7.806], [-6.063, 1.444, 7.806], [-1.518, 1.477, 8.827], [-4.556, 1.473, 8.867], [-1.52, 4.323, 9.035], [-4.559, 4.322, 9.033], [-0.0, 4.343, 10.073], [-3.04, 4.343, 10.073], [-1.519, 1.449, 10.698], [-4.558, 1.447, 10.779], [-3.034, 0.171, 11.001], [-0.002, 0.17, 11.001], [-3.037, 2.719, 11.028], [-0.004, 2.72, 11.028], [-4.565, 4.254, 13.71], [-1.523, 1.354, 13.778], [-4.562, 1.353, 14.213], [-2.941, 2.868, 15.756], [-2.939, 5.643, 15.756], [-0.107, 2.872, 15.759], [-0.109, 5.648, 15.762], [-4.563, 1.35, 17.77], [-4.56, 4.255, 17.745], [-1.526, 4.256, 17.779], [-1.527, 1.352, 17.788], [-0.005, 5.704, 19.755], [-3.046, 5.705, 19.757], [-3.045, 2.8, 19.758], [-0.006, 2.801, 19.754], [-4.564, 1.349, 21.732], [-4.565, 4.251, 21.725], [-1.526, 4.252, 21.738], [-1.524, 1.346, 21.765]]}, "structure_relaxed_in_r2scan": {"lattice_angstrom": [[0.0, 5.808, 0.0], [-6.077, 0.0, 0.0], [1.487, 1.199, 39.526]], "species": ["Pt", "Pt", "Pt", "Pt", "Pt", "Pb", "Pb", "O", "O", "O", "O", "Ga", "Ga", "Ga", "Ga", "O", "O", "O", "O", "Ga", "Ga", "Ga", "Ga", "O", "O", "O", "O", "O", "O", "O", "O", "Ga", "Ga", "Ga", "Ga", "O", "O", "O", "O", "Ga", "Ga", "Ga", "Ga", "O", "O", "O", "O", "O", "O", "O", "O", "Ga", "Ga", "Ga", "Ga", "O", "O", "O", "O", "Ga", "Ga", "Ga", "Ga", "O", "O", "O", "O", "O", "O", "O", "O", "Ga", "Ga", "Ga", "Ga", "O", "O", "O", "O", "Ga", "Ga", "Ga", "Ga", "O", "O", "O", "O", "Pb", "Pb", "Pt", "Pt", "Pt", "Pt", "Pt", "Pt", "Pb", "Pt", "Pb", "Pt", "Pt", "Pt", "Pt", "Pt", "Pb", "Pt", "Pb"], "cartesian_positions_angstrom": [[-4.685, 1.586, -15.806], [-4.689, 4.534, -15.788], [-1.343, 4.534, -15.786], [-1.347, 1.586, -15.804], [-3.019, 3.053, -14.327], [-6.055, 3.036, -13.714], [-3.018, 0.156, -13.968], [-1.538, 1.671, -10.98], [-4.535, 1.671, -10.979], [-1.538, 4.225, -10.951], [-4.535, 4.226, -10.95], [-3.037, 2.948, -10.73], [0.001, 2.946, -10.77], [-1.524, 0.051, -10.05], [-4.55, 0.051, -10.05], [-3.037, 0.066, -8.99], [0.001, 0.064, -9.008], [-3.037, 2.918, -8.829], [-6.076, 2.917, -8.856], [-1.512, 2.946, -7.816], [-4.562, 2.946, -7.816], [0.001, 5.764, -7.052], [-3.037, 5.759, -7.048], [-1.514, 4.559, -6.957], [-4.56, 4.559, -6.957], [-1.514, 1.346, -6.868], [-4.561, 1.346, -6.868], [-3.038, 0.163, -5.04], [0.001, 0.163, -5.037], [-3.038, 2.77, -4.931], [0.0, 2.77, -4.931], [-1.519, 1.561, -4.864], [-4.557, 1.561, -4.864], [-3.038, 4.38, -4.054], [0.0, 4.38, -4.054], [-1.519, 4.423, -3.02], [-4.557, 4.423, -3.02], [-1.519, 1.426, -2.931], [-4.557, 1.426, -2.931], [0.0, 1.469, -1.897], [-3.038, 1.469, -1.897], [-1.519, 4.288, -1.087], [-4.557, 4.288, -1.087], [0.0, 3.079, -1.02], [-3.038, 3.079, -1.02], [0.0, 5.69, -0.913], [-3.038, 5.69, -0.913], [-1.519, 4.504, 0.913], [-4.557, 4.504, 0.913], [-1.519, 1.308, 1.02], [-4.557, 1.308, 1.02], [0.0, 0.099, 1.087], [-3.038, 0.099, 1.087], [-1.519, 2.918, 1.897], [-4.557, 2.918, 1.897], [0.0, 2.961, 2.931], [-3.038, 2.961, 2.931], [0.0, 5.772, 3.02], [-3.038, 5.772, 3.02], [-4.557, 0.006, 4.054], [-1.519, 0.006, 4.054], [0.0, 2.826, 4.864], [-3.038, 2.826, 4.864], [-4.557, 1.616, 4.931], [-1.519, 1.616, 4.931], [-4.557, 4.224, 5.04], [-1.519, 4.223, 5.037], [-6.081, 3.043, 6.867], [-3.034, 3.043, 6.868], [-3.035, 5.638, 6.956], [-6.08, 5.638, 6.956], [-4.558, 4.438, 7.047], [-1.519, 4.434, 7.051], [-3.033, 1.443, 7.815], [-6.082, 1.443, 7.815], [-1.52, 1.473, 8.855], [-4.558, 1.472, 8.829], [-1.52, 4.327, 9.008], [-4.558, 4.326, 8.989], [0.006, 4.341, 10.049], [-3.045, 4.341, 10.049], [-1.52, 1.446, 10.769], [-4.558, 1.445, 10.73], [-3.06, 0.166, 10.95], [0.021, 0.166, 10.95], [-3.059, 2.722, 10.978], [0.02, 2.722, 10.979], [-4.562, 4.266, 13.955], [-1.524, 1.377, 13.705], [-4.562, 1.366, 14.318], [-2.892, 2.837, 15.788], [-2.89, 5.696, 15.779], [-0.155, 2.837, 15.789], [-0.157, 5.696, 15.781], [-4.56, 1.359, 17.822], [-4.562, 4.266, 17.698], [-1.525, 4.265, 17.789], [-1.525, 1.359, 17.847], [-0.004, 5.714, 19.754], [-3.044, 5.713, 19.757], [-3.043, 2.809, 19.76], [-0.005, 2.809, 19.756], [-4.567, 1.353, 21.725], [-4.565, 4.262, 21.668], [-1.523, 4.263, 21.69], [-1.528, 1.351, 21.816]]}}], "notes_on_the_results": {"notes": ["the search could add or remove atoms at the chemical potentials given, as if from a reservoir, and the interface energy includes what that gained; had the two crystals been their only source, with pure elements left over, the same cells would give 1.22 J/m², or less if those elements reacted in turn", "the valence edge is the highest level on the k-mesh, without spin–orbit coupling, so the gap and the hole barrier may be a little over this method's converged values"]}, "run_times": ["structure search with the learned potential PET-MAD, 2 runs (106 to 214 atoms): 440 to 1,043 s each on 16 vCPUs (AMD EPYC).", "r²SCAN relaxation, 2 runs (106 to 214 atoms): 125 to 696 s each on 16 vCPUs (Intel Xeon).", "r²SCAN single point (214 atoms): 1,461 s on 16 vCPUs (Intel Xeon).", "r²SCAN single point (106 atoms): 157 s on 16 vCPUs (Intel Xeon)."]}